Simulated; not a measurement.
{"formula": "Li2SnSe3", "space_group": "Cc", "property": "surface energy and band edges", "of": {"face": "(1 1 0)", "terminations": ["half a plane of Li, with Se at 0.31 Å and Li at 1.05 Å beneath it as cut", "half a plane of Li, with Se at 0.68 Å beneath it as cut"]}, "method": {"name": "r²SCAN+rVV10 on a slab", "program": "dft"}, "notes": ["The cut leaves half of one plane on each side, and a face that ends in a whole plane can have very different values.", "The cut breaks 9.9 Li–Se (2.49 to 2.67 Å) bonds per nm², for the two new faces together.", "The slab's two sides differ, so its energy and stress are their means, and any pair of numbers is in the order of the terminations.", "The slab is bare and stoichiometric. A learned potential (PET-OMat) chose its cut.", "The values leave out spin–orbit coupling.", "The remaining notes are on the crystal's structure and ground state.", "The gap in r²SCAN+rVV10 is typically 20 to 30% too narrow, by our tests."], "caution": "Some of these results are doubtful; see the notes after them.", "values": {"mean_surface_energy_J_per_m2": null, "ionisation_energy_eV": null, "electron_affinity_eV": null}, "structure": {"cell": {"a": 12.522, "b": 7.21, "c": 7.826, "beta": 120.98}, "sites": [["Li", "4a", 0, 0.0658, 0], ["Li", "4a", 0.1739, 0.4123, 0.5264], ["Sn", "4a", 0.3172, 0.0852, -0.0068], ["Se", "4a", 0.1235, 0.0972, 0.3746], ["Se", "4a", 0.2921, 0.4174, 0.897], ["Se", "4a", 0.4575, 0.0797, 0.3828]], "relaxed_in": "r²SCAN+rVV10", "starting_structure": "a measured one from the Crystallography Open Database", "slab": {"atoms": 72, "thickness_A": 18.0, "surface_cell": {"a": 7.83, "b": 13.01, "gamma": 96.1}}}, "ground_state": {"method": "r²SCAN+rVV10", "program": "dft", "energy_above_hull_meV_per_atom": 0, "magnetic_order": "none"}, "notes_on_the_results": {"notes": ["As cut, the slab has an electric field inside, from a polar cut or from charge that passes between its sides, and it wasn't relaxed. Another termination of this face needn't have one. Such a field tilts a slab's levels, and makes its energy depend on its thickness. So its figures are unreliable, and none is given as a value."], "on_the_method": {"known_error": "None applies, since it gives no value."}}, "run_times": {"this_property": ["The learned potential PET-OMat, first guess at the structure, which DFT may not use (12 atoms): 10 s on 4 vCPUs (Intel Xeon).", "The learned potential PET-OMat, screening and relaxations of candidate slabs, 6 runs (at most 128 atoms): from 67 s (1 face) to 5.7 min (14 faces) on 16 vCPUs (AMD EPYC), summing to 12 min.", "r²SCAN+rVV10 single point, 37 runs: from 9 s (24 atoms, 24 k-points) to 4.2 min (72 atoms, 35 k-points, cell with vacuum) on 16 vCPUs, summing to 45 min.", "r²SCAN+rVV10 single point, 9 runs: from 17 s (12 atoms, 45 k-points) to 45 s (24 atoms, 30 k-points) on 4 vCPUs, summing to 3.5 min.", "r²SCAN+rVV10 relaxation in a fixed cell, 4 runs (9 k-points, cell with vacuum): from 26 s (24 atoms, 6 steps) to 61 s (36 atoms, 10 steps) on 16 vCPUs (AMD EPYC), summing to 2.5 min.", "r²SCAN+rVV10 single point with band energies, 2 runs (36 atoms, 9 k-points, bands at 20 k-points, cell with vacuum): 42 to 43 s each on 16 vCPUs (AMD EPYC).", "r²SCAN+rVV10 single point with band energies, 2 runs (12 atoms, bands at 1 k-point): 13 s (3×3×3 k-mesh) and 15 s (36 k-points) on 4 vCPUs (AMD EPYC).", "HSE06 single point, 3 runs: from 23 s (12 atoms, 36 k-points) to 36 s (24 atoms, 4 k-points, cell with vacuum) on 16 vCPUs (AMD EPYC), summing to 89 s.", "Together these used 17 vCPU-hours.", "These runs were for 13 cuts of its faces together."]}}